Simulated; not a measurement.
{"formula": "CaV2O5", "space_group": "Pmmn", "property": "magnetic ground state among collinear orders", "method": {"name": "r²SCAN", "program": "dft", "known_error": "On insulators without a U in our tests, it told rightly whether a magnet has a net moment or is an antiferromagnet in 124 of 135, missed measured ordered moments by 0.4 μB on average, and gave an order to 9 of 22 that really have none."}, "notes": ["The moments are spins alone, and a site's is that within a sphere whose radius is about 0.4 of its atom's shortest bond.", "A label such as O3 counts that element's sites, in the structure's order."], "caution": "Some of these results are doubtful; see the notes after them.", "values": {"magnetic_order": "antiferromagnetic", "kind_of_order_is_decided_in_this_method": true, "net_moment_μB_per_formula_unit": 0.0, "site_moments_μB": {"V": [0.69, -0.69], "O3": [0.07, -0.07]}, "list_of_orders": [{"order": "the ground state's order (spins opposed in none of the V–V pairs at 3.03 Å, all at 3.47 Å, none at 3.57 Å, none at 4.77 Å, none at 4.95 Å and all at 4.98 Å)", "energy_meV_per_magnetic_atom": -18.0}, {"order": "spins opposed in none of the V–V pairs at 3.03 Å, all at 3.47 Å, none at 3.57 Å, all at 4.77 Å, all at 4.95 Å and all at 4.98 Å", "energy_meV_per_magnetic_atom": -17.8}, {"order": "spins opposed in half of the V–V pairs at 3.03 Å, all at 3.47 Å, all at 3.57 Å, half at 4.77 Å, all at 4.95 Å and none at 4.98 Å", "energy_meV_per_magnetic_atom": -15.3}, {"order": "spins opposed in half of the V–V pairs at 3.03 Å, all at 3.47 Å, all at 3.57 Å, half at 4.77 Å, none at 4.95 Å and none at 4.98 Å", "energy_meV_per_magnetic_atom": -15.2}, {"order": "spins opposed in all of the V–V pairs at 3.03 Å, all at 3.47 Å, none at 3.57 Å, all at 4.77 Å, none at 4.95 Å and all at 4.98 Å", "energy_meV_per_magnetic_atom": -4.5}, {"order": "parallel spins", "energy_meV_per_magnetic_atom": 0}]}, "structure": {"origin_choice": 2, "cell": {"a": 3.569, "b": 11.314, "c": 4.932}, "sites": [["Ca", "2a", 0.25, 0.25, 0.1521], ["V", "4e", 0.25, 0.5967, 0.3878], ["O", "2b", 0.25, 0.75, 0.5453], ["O", "4e", 0.25, 0.0744, 0.4658], ["O", "4e", 0.25, 0.6237, 0.0593]], "relaxed_in": "r²SCAN", "starting_structure": "a calculated one from the Materials Project"}, "measured": ["Measurements find no magnetic order, by magnetisation and electron spin resonance (with a spin-singlet ground state; Onoda and Nishiguchi, Journal of Solid State Chemistry, 1996)."], "ground_state": {"method": "r²SCAN", "program": "dft", "energy_above_hull_meV_per_atom": 0}, "notes_on_the_results": {"notes": ["By their coarse meshes of k-points, the list's energies can be several meV off.", "Spins are parallel out to 3.03 Å, and opposed in all of the V–V pairs at 3.47 Å and in none at 3.57 Å. The spins form (010) layers 2.2 to 3.5 Å apart, two up and two down.", "This is the lowest state found from 14 collinear starts. The list's distances and energies, per V, are from rougher runs with fewer k-points, on the structure relaxed from parallel spins. With the two compared states relaxed and with the full k-points, this state lies 19.3 meV per V below parallel spins. The list leaves out further states, from −4.5 up.", "Without a U, the gap in r²SCAN of a compound with moments on an open d shell can be several times too narrow."]}}